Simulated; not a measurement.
{"pair": "Mg–Ir", "atomic_numbers": [12, 77], "series": ["Short-range repulsion between Mg and another atom", "Short-range repulsion between Ir and another atom"], "about": "The energy of two neutral atoms as they're pushed together, over that of the separate atoms in the same method. It sets how an ion scatters and slows in plasma etching, sputtering and implantation. Each value is that of the lowest electronic state found with the nuclei at rest. A real collision can be too fast to stay in that state, and can eject electrons, and in a solid the neighbours change the last few eV.", "method": "All-electron calculations in PySCF, spin-unrestricted, with scalar relativity (spin-free X2C), Gaussian nuclei, density fitting and no spin–orbit coupling. The basis is Dyall's uncontracted all-electron triple-zeta one, to which we added even-tempered diffuse functions, and d and f functions in its gaps. It has no counterpoise correction. Of the functionals, r²SCAN is the main one, and only ωB97M-V has a term for dispersion.", "search": "At each distance r²SCAN searched the spins and the numbers of filled σ, π, δ and φ orbitals, in the like double-zeta basis, with real orbitals and the symmetry C2v. It moved one electron at a time, tried the neighbouring distances' configurations and orbitals, and tried opposite spins on the two atoms. The other methods ranked up to twelve of its configurations within 2 eV of its lowest, in that basis. Its own lowest few and each of theirs were then run in the triple-zeta basis, where each method gives its lowest. They all start from r²SCAN's orbitals, so they can miss a state that it puts higher or lacks, as where Hartree–Fock would part the two spins further, or slide into another of the same symmetry. No solution's stability was tested, so one may be a saddle point, and too high. For each free atom, up to eight within 2 eV were run in every method. A d-block atom was also run from every high-spin filling of its s and d orbitals, and of their hybrids. Under about 100 eV, Hartree–Fock then made a like search of its own for the pair, and gives the lower of its two results. MP2 and CCSD(T) weren't run on that search's states.", "correlated_methods": "CCSD(T) is unrestricted MP2 in the triple-zeta basis, plus the difference between CCSD(T) and MP2 in the double-zeta one, without its highest empty orbitals. For the pair it's the lowest over the configurations that are lowest in r²SCAN, ωB97M-V or MP2. A run with an amplitude over 0.6 has broken down, and isn't counted, for the pair or for an atom. CCSD(T) also needs the same Hartree–Fock determinant in both bases. So under 100 eV it isn't given where a jump in the difference between their MP2 correlation energies suggests otherwise, as at about 0.2% of points. MP2 and CCSD(T) correlate the outer 11 of the 89 electrons, and are given only at distances where a gap still lies between those and the rest. In MP2 tests of four heavy pairs that freeze shallow shells, that raised the repulsion by up to 4% at 20 to 110 eV, and by up to 16% at a few eV.", "formulas": "ZBL, Kr–C and Molière aren't calculations of this pair. They're the general screened Coulomb formulas that simulators of sputtering and implantation use, with the last two on Firsov's screening length, as in SDTrimSP's manual (Mutzke et al., report IPP 2019-02).", "numerical_checks": "A sample of 89 pairs was searched again, about twice as widely. Atoms with open d shells are the hardest to search, and there is one such atom in 39 of those pairs, and two in 14. Of the sample's 1845 distances, the second search was over 0.05 eV lower at 5 (at worst by 0.08 eV, for Mg–La at 2.2 Å, or 4% of its energy of 2.11 eV), and the first at 4 (at worst by 0.12 eV, for Br–Zr at 2 Å, or 7.1% of its energy of -1.67 eV). At 24 test geometries of 12 pairs, a much finer grid, exact integrals on the same density, and dropping fewer nearly dependent functions each moved r²SCAN's repulsion by at most 0.004 eV, and at most 0.7%.", "lab_check": "This sort of pair hasn't been checked against measurements, which we have only for pairs of noble gases. Pairs of noble gases missed our check against 26 curves of 14 pairs, which were fitted to the scattering of fast beams between 1954 and 1974, and mostly come from one review (Leonas, Sov. Phys. Usp. 15, 266 (1973)). At the middles of those curves, from 0.4 to 78 eV, r²SCAN's closest approach is off by a mean 5.4% (the mark was 5%, the signed mean is +3.7% and the worst 13%), CCSD(T)'s by 5.4% and the ZBL formula's by 9.7%. In its changes between pairs, of a mean 0.61 Å, r²SCAN is off by 21% (the mark was a third), with the right sign in 219 of the 222 over 0.1 Å.", "doubts": ["All the methods lack spin–orbit coupling, which is strong in Ir. In rough tests of six pairs with W, Pt, Pb or Bi (smeared r²SCAN without spin, in the double-zeta basis), it raised the repulsion by 8 to 48% at 2 to 5 eV, and moved it by up to 5% near 35 eV, and by at most 0.6% over 200 eV. So the last few eV are probably too low, and the free atom's spin needn't be the real one's.", "Some of these results are doubtful; see the notes after them."], "free_atoms_in_r²SCAN": {"Mg": {"spin": 0, "highest_filled_level_eV": -4.82}, "Ir": {"spin": 3, "highest_filled_level_eV": -5.71}}, "energies_eV": [{"distance_Å": 0.25, "r²SCAN": 8735.7, "LDA": 8722.4, "PBE0": 8733.3, "ωB97M-V": 8736.5, "Hartree–Fock": 8739.6, "ZBL": 9456.6, "Kr–C": 8849.1, "Molière": 8936.3}, {"distance_Å": 0.3, "r²SCAN": 5570.9, "LDA": 5560.2, "PBE0": 5569.1, "ωB97M-V": 5571.5, "Hartree–Fock": 5573.5, "ZBL": 6115.2, "Kr–C": 5722.2, "Molière": 6008.2}, {"distance_Å": 0.35, "r²SCAN": 3736.5, "LDA": 3727.0, "PBE0": 3735.1, "ωB97M-V": 3737.1, "Hartree–Fock": 3739.8, "ZBL": 4128.8, "Kr–C": 3855.3, "Molière": 4225.6}, {"distance_Å": 0.4, "r²SCAN": 2606.7, "LDA": 2598.0, "PBE0": 2605.6, "ωB97M-V": 2607.5, "Hartree–Fock": 2611.1, "ZBL": 2883.3, "Kr–C": 2680.7, "Molière": 3066.5}, {"distance_Å": 0.45, "r²SCAN": 1862.7, "LDA": 1855.0, "PBE0": 1861.8, "ωB97M-V": 1863.4, "Hartree–Fock": 1866.8, "ZBL": 2068.8, "Kr–C": 1911.9, "Molière": 2275.8}, {"distance_Å": 0.5, "r²SCAN": 1350.2, "LDA": 1343.6, "PBE0": 1349.5, "ωB97M-V": 1351.0, "Hartree–Fock": 1353.8, "ZBL": 1517.6, "Kr–C": 1392.6, "Molière": 1717.1}, {"distance_Å": 0.6, "r²SCAN": 743.4, "LDA": 738.4, "PBE0": 743.1, "ωB97M-V": 744.3, "Hartree–Fock": 746.5, "ZBL": 860.1, "Kr–C": 777.4, "Molière": 1012.2}, {"distance_Å": 0.7, "r²SCAN": 437.6, "LDA": 433.9, "PBE0": 437.7, "ωB97M-V": 438.8, "Hartree–Fock": 439.9, "ZBL": 513.7, "Kr–C": 457.4, "Molière": 616.1}, {"distance_Å": 0.8, "r²SCAN": 269.8, "LDA": 266.2, "PBE0": 269.8, "ωB97M-V": 270.7, "Hartree–Fock": 273.3, "MP2": 272.5, "CCSD(T)": 272.5, "ZBL": 318.9, "Kr–C": 279.7, "Molière": 383.4}, {"distance_Å": 0.9, "r²SCAN": 168.8, "LDA": 165.5, "PBE0": 168.8, "ωB97M-V": 169.7, "Hartree–Fock": 172.9, "MP2": 170.8, "CCSD(T)": 171.2, "ZBL": 204.1, "Kr–C": 176.1, "Molière": 242.5}, {"distance_Å": 1.0, "r²SCAN": 106.0, "LDA": 103.1, "PBE0": 106.1, "ωB97M-V": 106.9, "Hartree–Fock": 109.7, "MP2": 107.7, "CCSD(T)": 108.1, "ZBL": 133.8, "Kr–C": 113.4, "Molière": 155.3}, {"distance_Å": 1.1, "r²SCAN": 66.8, "LDA": 64.44, "PBE0": 66.97, "ωB97M-V": 67.65, "Hartree–Fock": 70.16, "MP2": 68.06, "CCSD(T)": 68.59, "ZBL": 89.66, "Kr–C": 74.18, "Molière": 100.5}, {"distance_Å": 1.2, "r²SCAN": 42.52, "LDA": 40.5, "PBE0": 42.76, "ωB97M-V": 43.33, "Hartree–Fock": 45.62, "MP2": 43.44, "CCSD(T)": 43.97, "ZBL": 61.2, "Kr–C": 49.16, "Molière": 65.55}, {"distance_Å": 1.3, "r²SCAN": 27.26, "LDA": 25.39, "PBE0": 27.57, "ωB97M-V": 28.09, "Hartree–Fock": 30.48, "MP2": 28.09, "CCSD(T)": 28.54, "ZBL": 42.49, "Kr–C": 32.91, "Molière": 43.07}, {"distance_Å": 1.4, "r²SCAN": 17.48, "LDA": 15.83, "PBE0": 17.79, "ωB97M-V": 18.2, "Hartree–Fock": 20.7, "MP2": 18.05, "CCSD(T)": 18.47, "ZBL": 29.96, "Kr–C": 22.21, "Molière": 28.46}, {"distance_Å": 1.5, "r²SCAN": 11.17, "LDA": 9.701, "PBE0": 11.45, "ωB97M-V": 11.78, "Hartree–Fock": 14.16, "MP2": 11.51, "CCSD(T)": 11.94, "ZBL": 21.42, "Kr–C": 15.08, "Molière": 18.91}, {"distance_Å": 1.6, "r²SCAN": 6.827, "LDA": 5.473, "PBE0": 7.126, "ωB97M-V": 7.399, "Hartree–Fock": 9.67, "MP2": 7.162, "CCSD(T)": 7.549, "ZBL": 15.52, "Kr–C": 10.3, "Molière": 12.62}, {"distance_Å": 1.8, "r²SCAN": 1.613, "LDA": 0.43, "PBE0": 1.878, "ωB97M-V": 2.115, "Hartree–Fock": 4.366, "MP2": 1.787, "CCSD(T)": 2.146, "ZBL": 8.439, "Kr–C": 4.864, "Molière": 5.68}, {"distance_Å": 2.0, "r²SCAN": -0.596, "LDA": -1.638, "PBE0": -0.329, "ωB97M-V": -0.099, "Hartree–Fock": 1.641, "MP2": 0.273, "CCSD(T)": 0.494, "ZBL": 4.771, "Kr–C": 2.329, "Molière": 2.589}, {"distance_Å": 2.2, "r²SCAN": -1.448, "LDA": -2.276, "PBE0": -1.102, "ωB97M-V": -0.841, "Hartree–Fock": 0.315, "MP2": -0.982, "CCSD(T)": -0.775, "ZBL": 2.784, "Kr–C": 1.127, "Molière": 1.192}], "closest_approach": {"about": "The turning point of a head-on collision with that energy in the centre-of-mass frame, by interpolating each method's energies.", "values": [{"energy_eV": 1, "distance_Å": {"r²SCAN": 1.84, "LDA": 1.766, "PBE0": 1.859, "ωB97M-V": 1.876, "Hartree–Fock": 2.071, "MP2": 1.889, "CCSD(T)": 1.929, "ZBL": 2.606, "Kr–C": 2.233, "Molière": 2.246}, "formulas'_errors_in_%_of_r²SCAN's_distance": {"ZBL": 41.6, "Kr–C": 21.3, "Molière": 22.0}, "of_the_methods_but_Hartree–Fock": {"spread_in_%_of_r²SCAN's_distance": 8.9, "against_ZBL": "all stop the atoms closer together"}}, {"energy_eV": 3, "distance_Å": {"r²SCAN": 1.728, "LDA": 1.678, "PBE0": 1.741, "ωB97M-V": 1.752, "Hartree–Fock": 1.885, "MP2": 1.73, "CCSD(T)": 1.748, "ZBL": 2.172, "Kr–C": 1.931, "Molière": 1.962}, "formulas'_errors_in_%_of_r²SCAN's_distance": {"ZBL": 25.7, "Kr–C": 11.7, "Molière": 13.5}, "of_the_methods_but_Hartree–Fock": {"spread_in_%_of_r²SCAN's_distance": 4.3, "against_ZBL": "all stop the atoms closer together"}}, {"energy_eV": 10, "distance_Å": {"r²SCAN": 1.524, "LDA": 1.494, "PBE0": 1.53, "ωB97M-V": 1.537, "Hartree–Fock": 1.591, "MP2": 1.531, "CCSD(T)": 1.54, "ZBL": 1.743, "Kr–C": 1.608, "Molière": 1.658}, "formulas'_errors_in_%_of_r²SCAN's_distance": {"ZBL": 14.4, "Kr–C": 5.5, "Molière": 8.8}, "of_the_methods_but_Hartree–Fock": {"spread_in_%_of_r²SCAN's_distance": 3.0, "against_ZBL": "all stop the atoms closer together"}}, {"energy_eV": 30, "distance_Å": {"r²SCAN": 1.278, "LDA": 1.264, "PBE0": 1.281, "ωB97M-V": 1.285, "Hartree–Fock": 1.304, "MP2": 1.285, "CCSD(T)": 1.288, "ZBL": 1.4, "Kr–C": 1.323, "Molière": 1.387}, "formulas'_errors_in_%_of_r²SCAN's_distance": {"ZBL": 9.5, "Kr–C": 3.5, "Molière": 8.5}, "of_the_methods_but_Hartree–Fock": {"spread_in_%_of_r²SCAN's_distance": 1.9, "against_ZBL": "all stop the atoms closer together"}}, {"energy_eV": 100, "distance_Å": {"r²SCAN": 1.012, "LDA": 1.007, "PBE0": 1.013, "ωB97M-V": 1.014, "Hartree–Fock": 1.021, "MP2": 1.016, "CCSD(T)": 1.017, "ZBL": 1.072, "Kr–C": 1.029, "Molière": 1.101}, "formulas'_errors_in_%_of_r²SCAN's_distance": {"ZBL": 5.9, "Kr–C": 1.7, "Molière": 8.8}, "of_the_methods_but_Hartree–Fock": {"spread_in_%_of_r²SCAN's_distance": 1.0, "against_ZBL": "all stop the atoms closer together"}}, {"energy_eV": 300, "distance_Å": {"r²SCAN": 0.778, "LDA": 0.775, "PBE0": 0.778, "ωB97M-V": 0.778, "Hartree–Fock": 0.78, "ZBL": 0.813, "Kr–C": 0.785, "Molière": 0.853}, "formulas'_errors_in_%_of_r²SCAN's_distance": {"ZBL": 4.6, "Kr–C": 1.0, "Molière": 9.7}, "of_the_methods_but_Hartree–Fock": {"spread_in_%_of_r²SCAN's_distance": 0.4, "against_ZBL": "all stop the atoms closer together"}}, {"energy_eV": 1000, "distance_Å": {"r²SCAN": 0.549, "LDA": 0.548, "PBE0": 0.549, "ωB97M-V": 0.549, "Hartree–Fock": 0.549, "ZBL": 0.572, "Kr–C": 0.556, "Molière": 0.602}, "formulas'_errors_in_%_of_r²SCAN's_distance": {"ZBL": 4.3, "Kr–C": 1.2, "Molière": 9.8}, "of_the_methods_but_Hartree–Fock": {"spread_in_%_of_r²SCAN's_distance": 0.2, "against_ZBL": "all stop the atoms closer together"}}, {"energy_eV": 3000, "distance_Å": {"r²SCAN": 0.38, "LDA": 0.3796, "PBE0": 0.3799, "ωB97M-V": 0.38, "Hartree–Fock": 0.3802, "ZBL": 0.3943, "Kr–C": 0.3841, "Molière": 0.4036}, "formulas'_errors_in_%_of_r²SCAN's_distance": {"ZBL": 3.8, "Kr–C": 1.1, "Molière": 6.2}, "of_the_methods_but_Hartree–Fock": {"spread_in_%_of_r²SCAN's_distance": 0.1, "against_ZBL": "all stop the atoms closer together"}}]}, "momentum_transfer_cross_section": {"about": "The classical scattering integral of 1 − cos θ over the impact area, at that energy in the centre-of-mass frame, by our own quadrature. A calculated curve counts only where it's positive, so the pair's attraction is left out. The nuclear stopping is the energy that the moving atom loses to one at rest, integrated over the impact area, and so is that area times half its loss in a head-on collision. It's for the elements' mean masses, and leaves out electronic stopping.", "values": [{"energy_eV": 100, "area_Å²": {"r²SCAN": 3.75, "LDA": 3.7, "PBE0": 3.75, "ωB97M-V": 3.76, "Hartree–Fock": 3.81, "MP2": 3.77, "CCSD(T)": 3.78, "ZBL": 4.25, "Kr–C": 3.89, "Molière": 4.39}, "formulas'_errors_in_%_of_r²SCAN's_area": {"ZBL": 13.4, "Kr–C": 3.9, "Molière": 17.2}, "nuclear_stopping": {"Mg on Ir": {"energy_in_the_laboratory_eV": 113, "eV_Å²": {"r²SCAN": 84.1, "ZBL": 95.4}}, "Ir on Mg": {"energy_in_the_laboratory_eV": 891, "eV_Å²": {"r²SCAN": 665.0, "ZBL": 754.0}}}}, {"energy_eV": 300, "area_Å²": {"r²SCAN": 2.3, "LDA": 2.28, "PBE0": 2.3, "ωB97M-V": 2.31, "Hartree–Fock": 2.32, "ZBL": 2.52, "Kr–C": 2.34, "Molière": 2.74}, "formulas'_errors_in_%_of_r²SCAN's_area": {"ZBL": 9.3, "Kr–C": 1.8, "Molière": 18.9}, "nuclear_stopping": {"Mg on Ir": {"energy_in_the_laboratory_eV": 338, "eV_Å²": {"r²SCAN": 155.0, "ZBL": 169.0}}, "Ir on Mg": {"energy_in_the_laboratory_eV": 2673, "eV_Å²": {"r²SCAN": 1230.0, "ZBL": 1340.0}}}}, {"energy_eV": 1000, "area_Å²": {"r²SCAN": 1.19, "LDA": 1.19, "PBE0": 1.19, "ωB97M-V": 1.19, "Hartree–Fock": 1.19, "ZBL": 1.3, "Kr–C": 1.22, "Molière": 1.45}, "formulas'_errors_in_%_of_r²SCAN's_area": {"ZBL": 8.9, "Kr–C": 2.3, "Molière": 21.3}, "nuclear_stopping": {"Mg on Ir": {"energy_in_the_laboratory_eV": 1126, "eV_Å²": {"r²SCAN": 268.0, "ZBL": 292.0}}, "Ir on Mg": {"energy_in_the_laboratory_eV": 8909, "eV_Å²": {"r²SCAN": 2120.0, "ZBL": 2310.0}}}}, {"energy_eV": 3000, "area_Å²": {"r²SCAN": 0.6, "LDA": 0.598, "PBE0": 0.6, "ωB97M-V": 0.6, "Hartree–Fock": 0.6, "ZBL": 0.646, "Kr–C": 0.611, "Molière": 0.701}, "formulas'_errors_in_%_of_r²SCAN's_area": {"ZBL": 7.7, "Kr–C": 1.9, "Molière": 16.8}, "nuclear_stopping": {"Mg on Ir": {"energy_in_the_laboratory_eV": 3379, "eV_Å²": {"r²SCAN": 404.0, "ZBL": 435.0}}, "Ir on Mg": {"energy_in_the_laboratory_eV": 26726, "eV_Å²": {"r²SCAN": 3200.0, "ZBL": 3440.0}}}}]}, "electronic_states": {"about": "In r²SCAN. The screening is the energy as a share of the bare nuclei's repulsion. The spin is the excess of electrons with one spin over those with the other, or 2S. Where S² is well over S(S + 1), the determinant mixes several spin states, and its spin needn't be the true ground state's. Other methods' spins are given where their lowest configuration's differs. A dipole is positive if the second atom's end is. The next configuration's energy is over the lowest's, and is given only where one that was run lies within 1 eV. It has to differ in its numbers of σ, π, δ or φ electrons, or of doubly filled orbitals.", "values": [{"distance_Å": 0.25, "screening": 0.164, "electrons": "33 σ, 36 π, 16 δ, 4 φ", "spin": 1, "S²": 0.75, "highest_filled_level_eV": -4.17, "dipole_D": 0.21, "starts_tried": 5}, {"distance_Å": 0.3, "screening": 0.126, "electrons": "33 σ, 36 π, 16 δ, 4 φ", "spin": 1, "S²": 0.75, "highest_filled_level_eV": -2.78, "dipole_D": -0.78, "next_configuration_eV": 0.69, "starts_tried": 6}, {"distance_Å": 0.35, "screening": 0.0983, "electrons": "32 σ, 37 π, 16 δ, 4 φ", "spin": 1, "S²": 0.76, "highest_filled_level_eV": -3.04, "dipole_D": -1.05, "next_configuration_eV": 0.72, "starts_tried": 6}, {"distance_Å": 0.4, "screening": 0.0784, "electrons": "33 σ, 36 π, 16 δ, 4 φ", "spin": 1, "S²": 0.76, "highest_filled_level_eV": -3.19, "dipole_D": 1.4, "next_configuration_eV": 0.26, "starts_tried": 7}, {"distance_Å": 0.45, "screening": 0.063, "electrons": "33 σ, 36 π, 16 δ, 4 φ", "spin": 1, "S²": 0.76, "highest_filled_level_eV": -4.9, "dipole_D": 1.59, "starts_tried": 6}, {"distance_Å": 0.5, "screening": 0.0507, "electrons": "33 σ, 36 π, 16 δ, 4 φ", "spin": 1, "S²": 0.76, "highest_filled_level_eV": -5.19, "dipole_D": 2.57, "starts_tried": 8}, {"distance_Å": 0.6, "screening": 0.0335, "electrons": "33 σ, 36 π, 16 δ, 4 φ", "spin": 1, "S²": 0.94, "highest_filled_level_eV": -5.09, "dipole_D": 2.74, "next_configuration_eV": 0.41, "starts_tried": 17}, {"distance_Å": 0.7, "screening": 0.023, "electrons": "33 σ, 36 π, 16 δ, 4 φ", "spin": 1, "S²": 2.25, "highest_filled_level_eV": -4.78, "dipole_D": 1.62, "spin_in_other_methods": {"ωB97M-V": 3, "Hartree–Fock": 5}, "next_configuration_eV": 0.29, "starts_tried": 21}, {"distance_Å": 0.8, "screening": 0.0162, "electrons": "33 σ, 36 π, 16 δ, 4 φ", "spin": 1, "S²": 1.26, "highest_filled_level_eV": -4.3, "dipole_D": 0.5, "next_configuration_eV": 0.06, "starts_tried": 17}, {"distance_Å": 0.9, "screening": 0.0114, "electrons": "33 σ, 36 π, 16 δ, 4 φ", "spin": 1, "S²": 0.77, "highest_filled_level_eV": -3.83, "dipole_D": 0.7, "next_configuration_eV": 0.46, "starts_tried": 12}, {"distance_Å": 1.0, "screening": 0.00796, "electrons": "33 σ, 36 π, 16 δ, 4 φ", "spin": 1, "S²": 0.76, "highest_filled_level_eV": -3.63, "dipole_D": 1.48, "next_configuration_eV": 0.81, "starts_tried": 6}, {"distance_Å": 1.1, "screening": 0.00552, "electrons": "33 σ, 36 π, 16 δ, 4 φ", "spin": 1, "S²": 0.75, "highest_filled_level_eV": -3.55, "dipole_D": 2.09, "starts_tried": 6}, {"distance_Å": 1.2, "screening": 0.00383, "electrons": "33 σ, 36 π, 16 δ, 4 φ", "spin": 1, "S²": 0.75, "highest_filled_level_eV": -3.55, "dipole_D": 2.47, "starts_tried": 12}, {"distance_Å": 1.3, "screening": 0.00266, "electrons": "33 σ, 36 π, 16 δ, 4 φ", "spin": 1, "S²": 0.76, "highest_filled_level_eV": -3.97, "dipole_D": 0.15, "starts_tried": 14}, {"distance_Å": 1.4, "screening": 0.00184, "electrons": "33 σ, 36 π, 16 δ, 4 φ", "spin": 1, "S²": 0.76, "highest_filled_level_eV": -4.32, "dipole_D": -2.01, "starts_tried": 14}, {"distance_Å": 1.5, "screening": 0.00126, "electrons": "33 σ, 36 π, 16 δ, 4 φ", "spin": 1, "S²": 0.75, "highest_filled_level_eV": -4.01, "dipole_D": -2.48, "spin_in_other_methods": {"Hartree–Fock": 3}, "next_configuration_eV": 0.34, "starts_tried": 20}, {"distance_Å": 1.6, "screening": 0.000821, "electrons": "34 σ, 36 π, 15 δ, 4 φ", "spin": 1, "S²": 0.88, "highest_filled_level_eV": -4.42, "dipole_D": -1.95, "spin_in_other_methods": {"Hartree–Fock": 3}, "next_configuration_eV": 0.19, "starts_tried": 16}, {"distance_Å": 1.8, "screening": 0.000218, "electrons": "34 σ, 36 π, 15 δ, 4 φ", "spin": 1, "S²": 0.82, "highest_filled_level_eV": -4.09, "dipole_D": -2.82, "spin_in_other_methods": {"Hartree–Fock": 3}, "next_configuration_eV": 0.7, "starts_tried": 17}, {"distance_Å": 2.0, "screening": -8.96e-05, "electrons": "34 σ, 36 π, 15 δ, 4 φ", "spin": 1, "S²": 1.04, "highest_filled_level_eV": -3.98, "dipole_D": -2.66, "spin_in_other_methods": {"Hartree–Fock": 3, "MP2": 3, "CCSD(T)": 3}, "next_configuration_eV": 0.34, "starts_tried": 19}, {"distance_Å": 2.2, "screening": -0.000239, "electrons": "34 σ, 36 π, 15 δ, 4 φ", "spin": 3, "S²": 3.78, "highest_filled_level_eV": -4.23, "dipole_D": -0.73, "spin_in_other_methods": {"LDA": 1, "PBE0": 1, "ωB97M-V": 1}, "next_configuration_eV": 0.0, "starts_tried": 23}]}, "convergence_with_the_basis": [{"distance_Å": 0.4, "r²SCAN_eV": {"double_zeta": 2632.6, "triple_zeta": 2606.7, "quadruple_zeta": 2603.2}, "triple_over_quadruple_in_%": 0.1}, {"distance_Å": 0.8, "r²SCAN_eV": {"double_zeta": 273.4, "triple_zeta": 269.8, "quadruple_zeta": 269.1}, "triple_over_quadruple_in_%": 0.3}, {"distance_Å": 1.3, "r²SCAN_eV": {"double_zeta": 27.78, "triple_zeta": 27.26, "quadruple_zeta": 27.19}, "triple_over_quadruple_in_%": 0.3}, {"distance_Å": 1.8, "r²SCAN_eV": {"double_zeta": 1.699, "triple_zeta": 1.613, "quadruple_zeta": 1.6}, "triple_over_quadruple_in_%": 0.8}], "against_VASP": {"about": "How close VASP's PAW files can come. These are other runs than those above: r²SCAN without spin and with Fermi smearing of 0.3 eV, for the pair and its atoms, so that both codes treat spin and occupations alike. The values are free energies. VASP had its PBE-made files, a cubic box of 11 Å and the stated cutoff. Its error is against PySCF with all electrons, and includes those of its frozen cores, its overlapping spheres, its cutoff and its box, and that of PySCF's basis. The box's reached 3.5% in tests with Cs, at 3 eV. VASP's error is given as a percentage only where the all-electron repulsion is over 3 eV. A null is a run that didn't converge or finish, as VASP's may not where its spheres overlap far.", "values": [{"distance_Å": 0.9, "all_electrons_eV": 168.0, "VASP_eV": {"Mg and Ir at 400 eV": 47.15, "Mg_pv and Ir at 500 eV": 118.4, "Mg_sv_GW and Ir_sv_GW at 900 eV": 198.6}, "error_in_%": {"Mg and Ir at 400 eV": -71.9, "Mg_pv and Ir at 500 eV": -29.5, "Mg_sv_GW and Ir_sv_GW at 900 eV": 18.2}}, {"distance_Å": 1.0, "all_electrons_eV": 105.3, "VASP_eV": {"Mg and Ir at 400 eV": 33.99, "Mg_pv and Ir at 500 eV": 73.95, "Mg_sv_GW and Ir_sv_GW at 900 eV": 119.8}, "error_in_%": {"Mg and Ir at 400 eV": -67.7, "Mg_pv and Ir at 500 eV": -29.8, "Mg_sv_GW and Ir_sv_GW at 900 eV": 13.7}}, {"distance_Å": 1.1, "all_electrons_eV": 66.18, "VASP_eV": {"Mg and Ir at 400 eV": 25.04, "Mg_pv and Ir at 500 eV": 46.67, "Mg_sv_GW and Ir_sv_GW at 900 eV": 72.41}, "error_in_%": {"Mg and Ir at 400 eV": -62.2, "Mg_pv and Ir at 500 eV": -29.5, "Mg_sv_GW and Ir_sv_GW at 900 eV": 9.4}}, {"distance_Å": 1.2, "all_electrons_eV": 41.86, "VASP_eV": {"Mg and Ir at 400 eV": 18.91, "Mg_pv and Ir at 500 eV": 30.46, "Mg_sv_GW and Ir_sv_GW at 900 eV": 44.22}, "error_in_%": {"Mg and Ir at 400 eV": -54.8, "Mg_pv and Ir at 500 eV": -27.2, "Mg_sv_GW and Ir_sv_GW at 900 eV": 5.6}}, {"distance_Å": 1.3, "all_electrons_eV": 26.59, "VASP_eV": {"Mg and Ir at 400 eV": 14.37, "Mg_pv and Ir at 500 eV": 20.69, "Mg_sv_GW and Ir_sv_GW at 900 eV": 27.42}, "error_in_%": {"Mg and Ir at 400 eV": -46.0, "Mg_pv and Ir at 500 eV": -22.2, "Mg_sv_GW and Ir_sv_GW at 900 eV": 3.1}}, {"distance_Å": 1.4, "all_electrons_eV": 16.88, "VASP_eV": {"Mg and Ir at 400 eV": 10.62, "Mg_pv and Ir at 500 eV": 14.23, "Mg_sv_GW and Ir_sv_GW at 900 eV": 17.19}, "error_in_%": {"Mg and Ir at 400 eV": -37.0, "Mg_pv and Ir at 500 eV": -15.7, "Mg_sv_GW and Ir_sv_GW at 900 eV": 1.9}}, {"distance_Å": 1.5, "all_electrons_eV": 10.45, "VASP_eV": {"Mg and Ir at 400 eV": 7.369, "Mg_pv and Ir at 500 eV": 9.431, "Mg_sv_GW and Ir_sv_GW at 900 eV": 10.59}, "error_in_%": {"Mg and Ir at 400 eV": -29.5, "Mg_pv and Ir at 500 eV": -9.7, "Mg_sv_GW and Ir_sv_GW at 900 eV": 1.4}}, {"distance_Å": 1.6, "all_electrons_eV": 6.029, "VASP_eV": {"Mg and Ir at 400 eV": 4.583, "Mg_pv and Ir at 500 eV": 5.727, "Mg_sv_GW and Ir_sv_GW at 900 eV": 6.093}, "error_in_%": {"Mg and Ir at 400 eV": -24.0, "Mg_pv and Ir at 500 eV": -5.0, "Mg_sv_GW and Ir_sv_GW at 900 eV": 1.1}}, {"distance_Å": 1.8, "all_electrons_eV": 0.927, "VASP_eV": {"Mg and Ir at 400 eV": 0.642, "Mg_pv and Ir at 500 eV": 0.957, "Mg_sv_GW and Ir_sv_GW at 900 eV": 0.929}}, {"distance_Å": 2.0, "all_electrons_eV": -1.306, "VASP_eV": {"Mg and Ir at 400 eV": -1.359, "Mg_pv and Ir at 500 eV": -1.28, "Mg_sv_GW and Ir_sv_GW at 900 eV": -1.315}}, {"distance_Å": 2.2, "all_electrons_eV": -2.135, "VASP_eV": {"Mg and Ir at 400 eV": -2.136, "Mg_pv and Ir at 500 eV": -2.12, "Mg_sv_GW and Ir_sv_GW at 900 eV": -2.141}}]}, "notes_on_the_results": {"doubts": ["At 1.8 Å a coupled-cluster amplitude is over 0.25, so one determinant describes the pair poorly, and MP2 and CCSD(T) are less sure there."]}, "run_times": ["a free atom's levels in PySCF, in r²SCAN and then Hartree–Fock, to choose its frozen core, 2 runs (1 atoms): 2 to 10 s each on 16 vCPUs (AMD EPYC).", "all-electron runs of a free atom in PySCF: a search of its configurations in r²SCAN, and then LDA, PBE0, ωB97M-V, Hartree–Fock, MP2 and CCSD(T), 2 runs (1 atoms): 7 to 340 s each on 16 vCPUs (AMD EPYC, Intel Xeon).", "all-electron runs of the pair at each distance in PySCF: a search of its configurations in r²SCAN, and then LDA, PBE0, ωB97M-V, Hartree–Fock, MP2 and CCSD(T) (2 atoms): 3,966 s on 32 vCPUs (Intel Xeon).", "a search of the pair's configurations, in all-electron Hartree–Fock in PySCF (2 atoms): 4,162 s on 16 vCPUs (Intel Xeon).", "all-electron runs of a free atom in PySCF, from each high-spin filling of its s and d orbitals: r²SCAN, LDA, PBE0, ωB97M-V, Hartree–Fock, MP2 and CCSD(T) (1 atoms): 779 s on 16 vCPUs (AMD EPYC).", "all-electron r²SCAN single points without spin in PySCF, of the pair and its atoms (2 atoms): 163 s on 16 vCPUs (AMD EPYC)."]}